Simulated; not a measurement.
{"formula": "Rb3NiO3", "space_group": "C2/m", "property": "magnetic ordering temperature, exchange couplings and magnons", "method": {"name": "r²SCAN+U (U = 2.4 eV on Ni) fit to collinear orders' energies, with a classical Monte Carlo", "program": "The DFT code and UppASD 6.0.2", "known_error": "On oxides and fluorides with a U it was mostly too low, and came within a quarter of the measured ordering temperature for 7 of 9 in our first test but only 1 of 11 in a second, where it gave 0.1 to 2 times the measured one, and it was far too high for a ferromagnetic iodide."}, "notes": ["These values belong to the calculated collinear order, which may well not be the real one, and another order would have others.", "The couplings are from the energies of collinear orders, with the relaxed crystal held. 19 runs were made, in cells of up to 28 atoms. The k-meshes have 18 to 36 points.", "The Curie–Weiss temperature is much rougher than an ordering temperature, and can have the wrong sign where couplings compete.", "A coupling's neighbours are the number of such pairs that an atom of its first site has, on average.", "With the same couplings, quantum spins S would have mean-field and Curie–Weiss temperatures (S + 1)/S times as large as these classical ones.", "With a U the couplings and magnons may still be too strong. Classical spins order too low, which can hide that in the temperature.", "The remaining notes are on the crystal's structure and ground state.", "In our tests on oxides, the gap in r²SCAN with a U missed measured ones by 0.5 eV on average, and was about as often too wide as too narrow.", "r²SCAN+U can choose the wrong magnetic order, or give one to a crystal that really has none."], "caution": "Some of these results are doubtful; see the notes after them.", "structure": {"cell": {"a": 7.482, "b": 11.328, "c": 6.682, "beta": 103.17}, "sites": [["Rb", "4g", 0, 0.1846, 0], ["Rb", "4h", 0, 0.2581, 0.5], ["Rb", "4i", 0.3742, 0, 0.1597], ["Ni", "4i", 0.1688, 0, 0.6455], ["O", "4i", 0.0905, 0, 0.3495], ["O", "8j", 0.2132, 0.3682, 0.2337]], "relaxed_in": "r²SCAN+U (U = 2.4 eV on Ni)", "starting_structure": "a guess, made by putting other elements into another crystal's structure, and relaxing or resizing it with learned potentials"}, "values": {"neel_temperature_K": null, "mean_field_temperature_K": null, "curie_weiss_temperature_K": 18, "model_keeps_the_order": null, "magnon_bandwidth_meV": null, "mean_spins_with_what_they_induce_μB": {"Ni": 3.0}, "chief_couplings": [{"pair": "Ni–Ni", "distance_Å": 2.81, "neighbours": 1, "spins": "parallel", "J_meV": 6.6}, {"pair": "Ni–Ni", "distance_Å": 6.03, "neighbours": 1, "spins": "opposed", "J_meV": -0.97}, {"pair": "Ni–Ni", "distance_Å": 6.2, "neighbours": 2, "spins": "parallel", "J_meV": -0.25}, {"pair": "Ni–Ni", "distance_Å": 7.31, "neighbours": 2, "spins": "opposed", "J_meV": -0.24}]}, "ground_state": {"method": "r²SCAN+U", "program": "dft", "energy_above_hull_meV_per_atom": 0, "magnetic_order": "antiferromagnetic"}, "notes_on_the_results": {"notes": ["They are fitted to E = −Σ J e·e over pairs of unit vectors, so a positive J favours parallel spins. There are 9 couplings, out to 7.5 Å, which take in those of longer bonds. Of the couplings, 5 are too small to tell from none, and taken as none. The fit misses the energies by 0.29 meV per spin, where those energies span 7.8 meV per spin. With only 7 of the couplings it misses by 0.30, so the others may be standing in for something else, and the results are rough.", "All of one atom's couplings add up to: Ni +7.56 meV. In such a sum each counts as positive where it favours this order. In the model, parallel spins lie 1.5 meV per spin above this order, with the structure held.", "Cooled in UppASD, the model ends in a spiral or canted state, 0.07 meV per spin below this order. That gain is 1.9% of the cooled state's energy. In that state the Ni–Ni pairs at 6.20 Å that are parallel in this order have a mean cosine of −0.29, and the Ni–Ni pairs at 7.31 Å that are opposed in this order have a mean cosine of −0.29. The gain is under twice what the fit misses its own energies by, so it doesn't show which state is really lower.", "In a classical Monte Carlo (UppASD) the cooled state orders at 3.0 K, against 30 K in mean field. Since that state isn't the collinear order that was calculated, neither of its temperatures is given as a value."]}, "run_times": {"this_property": ["r²SCAN+U single point, 17 runs (28 atoms, spin-polarised): from 8 s (18 k-points) to 53 s (24 k-points) on 16 vCPUs, summing to 5.8 min.", "r²SCAN+U single point, 2 runs (14 atoms, 36 k-points, spin-polarised): 23 to 39 s each on 4 vCPUs (Intel Xeon).", "UppASD, classical Heisenberg Monte Carlo temperature scan with the model's ground state (4 spins and 12 couplings per cell, supercells of some thousands of spins): 14 s on 16 vCPUs (AMD EPYC).", "Together these used 1.7 vCPU-hours."]}}